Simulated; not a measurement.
{"formula": "LiScBr4", "space_group": "P2/m", "property": "spin–orbit splittings at the band edges", "method": {"name": "r²SCAN with spin–orbit coupling", "program": "dft", "known_error": "In our tests on 11 semiconductors with no atom heavier than tellurium, r²SCAN's split-off energies were typically 5% under the measured ones (in Carrier and Wei, arXiv:cond-mat/0403409), while its gaps are usually too narrow, and its spin splittings have had only one test against measurement (Sakano et al., arXiv:1205.3005)."}, "notes": ["The bands, and so the gap, were made self-consistent with spin–orbit coupling, with no atom moved.", "The crystal has an inversion, which with time reversal keeps every level twofold, so no band's spins are split.", "Coordinates of k are in the reciprocal axes of the conventional cell.", "The remaining notes are on the crystal's structure and ground state.", "The gap of a halide in r²SCAN+rVV10 is typically 25 to 35% too narrow, by our tests."], "values": {"r²SCAN_gap_without_the_coupling_eV": 2.72, "r²SCAN_gap_with_the_coupling_eV": 2.6, "valence_top_at": "Γ", "conduction_bottom_at": "Γ", "valence_spin_splitting_meV": 0, "valence_spin_splitting_coefficient_α_eV_Å": 0, "conduction_spin_splitting_meV": 0, "conduction_spin_splitting_coefficient_α_eV_Å": 0}, "structure": {"cell": {"a": 6.649, "b": 3.854, "c": 6.211, "beta": 90.72}, "sites": [["Li", "1a", 0, 0, 0], ["Sc", "1e", 0.5, 0.5, 0], ["Br", "2m", 0.3379, 0, 0.7522], ["Br", "2n", 0.1794, 0.5, 0.2357]], "relaxed_in": "r²SCAN+rVV10", "starting_structure": "a calculated one from the Alexandria database"}, "ground_state": {"method": "r²SCAN+rVV10", "program": "dft", "energy_above_hull_meV_per_atom": 12, "magnetic_order": "none"}, "notes_on_the_results": {"notes": ["Without the coupling, the valence edge at the zone-boundary point k = (0.5, 0, 0) has three levels within 345 meV. With it, the second pair of levels there lies 263 meV lower than the first, and the third 428 meV lower. The closest fit to one threefold level has a split-off energy of 193 meV. That doesn't count as a value, since levels so far apart may be unrelated, and fit by chance.", "Without the coupling, the conduction edge isn't a threefold level that lies clear of the other bands, so it gets no split-off energy."]}, "run_times": {"this_property": ["r²SCAN single point, 2 runs (6 atoms): 3 s (60 k-points) and 5 s (224 k-points) on 4 vCPUs (AMD EPYC).", "r²SCAN single point with band energies, 2 runs (6 atoms, 60 k-points): 3 s (bands at 10 k-points) and 5 s (bands at 117 k-points) on 4 vCPUs (AMD EPYC).", "r²SCAN+SOC single point with band energies (6 atoms, 60 k-points, with a search for the band edges over many further k-points): 5 s on 16 vCPUs (AMD EPYC).", "Together these used 2.4 vCPU-minutes."]}}